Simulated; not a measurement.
{"formula": "Ca2BiVO6", "space_group": "Cmc2_1", "property": "point defect", "of": {"defect": "Si on V's site"}, "method": {"name": "r²SCAN supercell at one k-point, searched from several starting structures in PBEsol, relaxed in VASP, given its energies by single points in our DFT code, corrected for its size, and set against HSE06's band edges", "program": "VASP 6.6.1 for the supercells' structures, with our DFT code for their energies, our DFT code for the band edges and the permittivity, and pydefect 0.10.1 for the correction", "known_error": "Twenty-four acceptors' levels were 0.26 eV from measured ones on average, and mostly too deep, and localised holes were up to 0.8 eV too deep; formation energies were 0.5 eV off for Schottky and Frenkel pairs, nearly all in halides, and a like calculation of neutral oxygen vacancies was 0.8 eV off. All those tests but the oxygen vacancies' had VASP's energies for the supercells, and not our DFT code's. The cells weren't relaxed again in our DFT code, which would usually change the energies only slightly. A capture's relaxation and emission peak are more sensitive to that."}, "notes": ["Charges from +1 to −1 were calculated, in a supercell of 80 atoms whose images lie 10.5 Å apart. There, at one mean-value k-point, away from Γ, VASP relaxed eight defect structures with PBEsol, and then, with r²SCAN, the best at each charge that the defect held. A relaxation stops, often at its first step in the second functional, once it is predicted to gain under 4 meV more in the first or 8 meV in the second, and that gain is counted. One that runs out of steps may have up to 50 meV left. The size correction (after Kumagai and Oba) uses a static permittivity of 9.9 to 15.7 by axis.", "Only the nearest neighbours are listed, so longer bonds may be left out. In such a compound of Bi and V, HSE06's gap may be too wide as well as too narrow, and the levels' depths err with it. The edges' error also passes into the formation energies of charged states, and of those with a shallow or localised carrier."], "caution": "Some of these results are doubtful; see the notes after them.", "values": {"host_band_gap_eV": 4.2, "stable_charges": [0, -1], "further_charges_may_be_stable": true, "transition_levels": [{"charges": "0/-1", "above_valence_band_eV": 0.76, "below_conduction_band_eV": 3.44, "kind": "hole localised at the defect"}], "formation_energy_with_fermi_level_at_valence_band_top_eV": {"0": 1.18, "-1": 1.94}, "formation_energy_with_fermi_level_in_mid_gap_eV": -0.16, "growth_for_these_energies": {"favours_the_defect": "most", "chemical_potentials_from_elements_at_0_K_eV": {"Si": -7.7, "V": -7.67}, "in_equilibrium_with": ["O₂ gas at 1000 K and 1 bar", "solid CaBi₂O₄ from the Materials Project", "solid Bi₁₂SiO₂₀ from the Materials Project", "solid Ca₂SiO₄ from the Materials Project"]}, "unpaired_electrons": {"0": 1, "-1": 0}, "capture_of_a_carrier": {"charge_before": 0, "captures": "electron", "zero_phonon_line_eV": 3.44, "relaxation_energy_eV": 1.32, "mean_phonon_energy_meV": 61, "huang_rhys_factor": 21.8, "classical_barrier_to_nonradiative_capture_eV": 0.85, "emission_peak_if_radiative_eV": 2.12, "emission_width_at_300_K_eV": 0.73}}, "structure": {"cell": {"a": 8.877, "b": 11.937, "c": 5.545}, "sites": [["Ca", "8b", 0.1965, 0.1064, 0], ["Bi", "4a", 0, 0.4099, 0.0139], ["V", "4a", 0, 0.1836, 0.4523], ["O", "4a", 0, 0.0534, 0.3216], ["O", "4a", 0, 0.1825, 0.7621], ["O", "8b", 0.1525, 0.496, 0.7532], ["O", "8b", 0.1559, 0.2475, 0.3343]], "relaxed_in": "r²SCAN", "starting_structure": "a calculated one from the Materials Project"}, "ground_state": {"method": "r²SCAN", "program": "our DFT code", "energy_above_hull_meV_per_atom": 0, "magnetic_order": "none"}, "notes_on_the_results": {"notes": ["Aligned by the mean electrostatic potential, HSE06's valence-band top lies 0.43 eV below r²SCAN's, and its conduction-band bottom 0.55 eV above r²SCAN's, whose gap is 3.22 eV with the supercell's settings. These values leave out spin–orbit coupling, which hardly changes the ground state's gap. Unless it is said below, a deep level stays put while those edges move, so its depth changes by that edge's shift.", "The formation energies and levels are from single points in our DFT code with r²SCAN, at the same k-point, on the structures that VASP relaxed: the perfect cell's and the defect's at charges of +1 and −1, and also as the trapped hole distorts it. The elements' energies are our DFT code's too, as the chemical potentials are. The structures, the spins, the orbitals that decide which states count and the relaxation that follows a capture are VASP's. So are r²SCAN's own gap and band edges above, and the energy by which the perfect crystal traps a carrier, which therefore compares only roughly with the energies here.", "At the level (0/−1) the hole is localised on a pair of O that were 2.62 Å apart. Its energy is taken from the orbital that it empties, in the distorted cell with that orbital filled, since r²SCAN would spread it out, and moves with the valence-band top from r²SCAN to HSE06. It isn't known whether the defect can turn positive, since no starting structure put a second hole into the first one's distortion.", "At a charge of −1, it has 4 O at 1.63 to 1.66 Å, where V had 4 O at 1.71 Å. At a charge of 0 the defect has the localised hole. It is shared by two O, which close from 2.62 to 2.34 Å and hold 50% and 39% of its orbital.", "At a charge of 0 the defect can capture an electron from the conduction-band bottom, which frees 3.44 eV. The atoms then move, by 3.7 amu^½ Å in mass-weighted distance, and give 1.32 eV to phonons, so the emission peaks at 2.12 eV. Of that relaxation, 0.33 eV is the correction for the cell's size, mostly for the ions' polarisation beyond it. The motion and its forces are only those within the cell. By the forces that set off that motion, the phonons' mean energy is 61 meV, and so the Huang–Rhys factor is 22. That makes the band 0.67 eV wide at half its height in the cold, and 0.73 eV at 300 K. The two states' parabolas cross 0.85 eV up, which is the classical barrier to capture without light. Any error in HSE06's gap passes into these energies. Stiff modes rule the phonons' mean energy, so the Huang–Rhys factor is a lower bound. The electron is taken from its band's edge, though by this method it first traps itself in this crystal, by 0.94 eV, which would lower the zero-phonon line by as much. In our tests in GaN, this method's emission peaks were 0.15 to 0.9 eV too low.", "By this method a hole also traps itself in the perfect crystal, by 0.37 eV, so no more than the rest of its depth binds it to the defect.", "O₂ is taken as no richer than at 1000 K and 1 bar, and all else is at 0 K. With the Fermi level less than 2.26 eV below the conduction-band bottom its energy is below zero, so it would form until it had pushed the Fermi level back.", "The remaining notes are on the crystal's structure and ground state.", "Without spin–orbit coupling, a wide gap in r²SCAN of an oxide of Bi is typically within about 10% of the measured edge of absorption."]}, "run_times": {"this_property": ["Our DFT code, r²SCAN single point, 5 runs: from 10 s (20 atoms, 36 k-points) to 1.8 min (80 atoms, 1 k-point, charged cell) on 4 vCPUs, summing to 4.1 min.", "Our DFT code, HSE06 single point with band energies (20 atoms, 36 k-points, bands at 4 k-points): 1.8 min on 16 vCPUs (AMD EPYC).", "Our DFT code, r²SCAN single point with band energies, 2 runs (20 atoms, 64 k-points): 21 s (bands at 4 k-points) and 58 s (bands at 14 k-points) on 4 vCPUs (Intel Xeon).", "Our DFT code, r²SCAN DFPT Γ-point phonons, permittivity and Born charges with their ground state (20 atoms, 36 k-points, further k-points of its own for the field's response): 6 s on one H100 GPU.", "pydefect, finite-size charge corrections, 16 runs: 2 to 4 s each on 4 vCPUs (AMD EPYC), summing to 49 s.", "Its runs, timed or not, include those on the perfect crystal, and any on an element, but not those behind its hull of competing phases."]}}